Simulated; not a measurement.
{"formula": "CaNi3P2", "space_group": "C2/m", "property": "orbital make-up of the electronic states", "method": {"name": "r²SCAN, with Löwdin's projections of the states", "program": "our DFT code", "known_error": "In our tests on 61 crystals, our DFT code and VASP agreed within 0.05 eV on a centre and 1 point on a share nine times in ten, but another choice of orbitals often changes a share by 10 to 60% of itself, and typically moves a centre by 0.1 eV, or by 0.3 for an early metal's d and 0.7 for a metal's p."}, "notes": ["Our DFT code projects the states on free atoms' orbitals, made orthogonal by Löwdin's method, and our own script averages over energy, so counts and shares are approximate.", "A shell's centre is the mean energy of the middle 80% of its filled states, over all its element's atoms, and its marks are the means around their 10% and 90% points. Its count includes its share of the bonds, so a formally empty shell has one too.", "Energies are from the Fermi level, and states are counted down to −12 eV, or −17 for P 3p. A shell may have gaps between its marks, so its centre is a mean and needn't be a level. Weight in a distant band can pull a mark far out, and the centre too.", "Densities of states are of both spins, and are converged to about 5%, except beside narrow peaks and in dips. Those at the Fermi level are averaged over about 0.1 eV, so beside a steep edge they take in its tail.", "The rest of the states lies in shells that aren't named, such as most elements' outer s, or in no orbital, as between the atoms. Most metals' empty p shells aren't projected on, so their neighbours' counts and shares take in part of that weight.", "The empty d shell of Ca is projected on for the shares, and not for the counts.", "The d shell of Ca is wide enough to take in part of the neighbours' states, so its weight at the Fermi level can be too high."], "structure": {"cell": {"a": 14.997, "b": 3.665, "c": 9.158, "beta": 106.7}, "sites": [["Ca", "2a", 0, 0, 0], ["Ca", "4i", 0.1534, 0, 0.6996], ["Ni", "2d", 0, 0.5, 0.5], ["Ni", "4i", 0.0492, 0, 0.3358], ["Ni", "4i", 0.2203, 0, 0.3939], ["Ni", "4i", 0.3201, 0, 0.0291], ["Ni", "4i", 0.3703, 0, 0.791], ["P", "4i", 0.2009, 0, 0.1345], ["P", "4i", 0.3609, 0, 0.5476], ["P", "4i", 0.4688, 0, 0.2254]], "relaxed_in": "r²SCAN", "starting_structure": "a calculated one from the Alexandria database"}, "values": {"filled_shells": {"Ni 3d": {"electrons_per_atom": 8.9, "centre_eV": -2.28, "lower_mark_eV": -4.4, "upper_mark_eV": -0.9}, "P 3p": {"electrons_per_atom": 4.1, "centre_eV": -4.65, "lower_mark_eV": -6.9, "upper_mark_eV": -1.3}}, "states_at_the_fermi_level_per_eV_per_atom": 0.54, "mean_states_per_eV_per_atom_in_ranges_from_the_fermi_level": {"−1.5 to 0 eV": 0.83, "−0.3 to 0 eV": 0.67, "0 to 0.3 eV": 0.49, "0 to 1.5 eV": 0.35}, "shares_at_the_fermi_level_percent": {"Ni 3d": 64, "P 3p": 23, "Ca 3d": 7, "the rest": 6}, "states_at_the_fermi_level_per_eV_per_atom_of_its_element": {"Ca 3d": 0.21, "Ni 3d": 0.68, "P 3p": 0.37}}, "ground_state": {"method": "r²SCAN", "program": "our DFT code", "energy_above_hull_meV_per_atom": 10, "magnetic_order": "none"}, "notes_on_the_results": {"notes": ["Within 1.5 eV of the Fermi level the density of states, per eV and atom and averaged over about 0.1 eV, is highest (2.23) at the lower end of that range. Within 1.5 eV of the Fermi level it is lowest (0.23) at +0.90 eV."]}, "run_times": {"this_property": ["Our DFT code, r²SCAN single point with density of states, 2 runs (18 atoms, 400 k-points, 2,888-point k-mesh for the density of states): 2.2 to 2.4 min each on 16 vCPUs (AMD EPYC).", "Of these, the runs added for the analysis of the shells (methods run: r²SCAN) used 39 vCPU-minutes.", "Of these, the runs added for the analysis of the Fermi level (methods run: r²SCAN) used 35 vCPU-minutes.", "A calculation may also rest on runs that weren't added for it."]}}